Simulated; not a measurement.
{"formula": "Cs2W3O9(TeO3)", "space_group": "P6_3", "property": "the electronic and static permittivities, Born charges and optical vibrations at Γ", "method": {"name": "the dielectric response, starting from the crystal as relaxed in PBEsol", "program": "our DFT code", "run_in": "PBEsol", "as_run": ["Our DFT code calculated the response to a field and the vibrations at Γ by perturbation theory in PBEsol, for the relaxed crystal."], "by_quantity": ["birefringence: PBEsol, of the electrons alone, at long wavelengths; in size", "refractive index: PBEsol, of the electrons alone, at long wavelengths"], "in_general": "Perturbation theory gives the electronic permittivity and, except in most magnets, the Born charges. Where it can't take the ground state's functional, another stands in. Harmonic vibrations give the ions' part. Against measurements, r²SCAN's electronic permittivity was typically 5% off (HSE06's 2%), at worst 31% high or 66% low, and the top frequency 3%. Across 120 crystals, r²SCAN's static permittivity was typically 4% off below 20, and 21% above. Our DFT code gives the electrons' response and force constants. A repeat uses VASP. Our own scripts take slopes where runs give only forces or Berry phases, impose symmetry and sum rules, find the modes, and apply Gonze and Lee's formulas."}, "notes": ["Our DFT code calculated the response to a field and the vibrations at Γ by perturbation theory in PBEsol, for the relaxed crystal."], "values": {"electronic_permittivity": 4.57, "static_permittivity": 24.4, "refractive_index": 2.138, "birefringence": 0.164, "lowest_optical_vibration_at_Γ_in_cm⁻¹": 22, "highest_vibration_at_Γ_without_the_longitudinal_shift_in_cm⁻¹": 952, "highest_vibration_at_Γ_with_the_longitudinal_shift_in_cm⁻¹": 952}, "structure": {"cell": {"a": 7.338, "c": 12.352}, "sites": [["Cs", "2b", "1/3", "2/3", 0], ["Cs", "2b", "1/3", "2/3", 0.3638], ["W", "6c", 0.1485, 0.3376, 0.6655], ["Te", "2a", 0, 0, 0.4265], ["O", "6c", 0.0908, 0.5488, 0.6298], ["O", "6c", 0.1212, 0.2472, 0.1741], ["O", "6c", 0.1268, 0.864, 0.5005], ["O", "6c", 0.1929, 0.3828, 0.8052]], "relaxed_in": "PBEsol", "starting_structure": "a measured one from the Crystallography Open Database"}, "notes_on_the_results": {"notes": ["Electronic permittivity ε∞, with the ions held: 4.80 in the plane of a and b and 4.11 along c, with a mean of 4.57. Well below the gap and above the vibrations, the mean gives a refractive index of 2.138, and the birefringence is 0.164, with the lower index for a field along c.", "Born charges in e, as means over directions, with their range over an element's sites: Cs +1.46 to +1.53, W +7.64, Te +3.84, O −3.03 to −1.91.", "Static permittivity, with the ions free and the cell held: 30.4 in the plane of a and b and 12.5 along c, with a mean of 24.4. Of the 19.8 that the ions add to the mean, 4.44 comes from the vibration at 171 cm⁻¹ (kinetic energy 56% O and 40% W), 2.95 from that at 91 cm⁻¹ (43% W, 36% Te and 17% O) and 2.12 from that at 218 cm⁻¹ (85% O). The lowest vibration that adds 0.1 or more is at 41 cm⁻¹ (86% Cs), and adds 1.20. The polar vibrations' mean frequency, weighted by what each adds and taken over inverse squares, is 98 cm⁻¹.", "Optical vibrations at Γ, without the longitudinal shift, run from 22 to 952 cm⁻¹, and number 105. The lowest one's kinetic energy is 51% Cs, 30% W and 12% O, and the highest one's 99% O. With the field that a long polar wave brings, the highest frequency in any direction is 952 cm⁻¹."]}, "run_times": {"this_calculation": ["Our DFT code, PBEsol DFPT Γ-point phonons, permittivity and Born charges with their ground state (36 atoms, 48 k-points, 48-point k-mesh for the density and further k-points of its own for the field's response): 3.4 min on 16 vCPUs (Intel Xeon)."]}}